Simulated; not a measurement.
{"material": "amorphous SiO₂/largely crystalline HfO₂ with an oxide layer of 75% Gd and 25% B", "family": "dipole layers between amorphous silica and largely crystalline hafnia", "design": {"dopant": "B", "codopant": "Gd", "share": 75}, "added_cations_1e14_per_cm2": {"B": 1.81, "Gd": 5.44}, "method": "Learned potentials made this structure. NEP89 quenched the two films, and PET-MAD relaxed them, and then, with every mass set to 25 u, melted the middle of the stack at 5000 K, held it at 3200 K for 4.5 ps, cooled it to 1400 K in 9 ps and then to 100 K, and relaxed it. r²SCAN in VASP at 420 eV (PAW, Γ point, dipole correction) then relaxed it for up to 12 steps, towards 0.12 eV/Å. Atoms tagged 0 stayed where the potentials put them, and those tagged 2 moved as one body. A threshold shift is the vacuum step of a blank, which is the same stack with a layer of HfO₂, less this stack's. The learned potential is poor for open 4f shells, so it melted Y in place of Gd, and only the DFT relaxation tells the two apart. There Gd is trivalent, with its 4f electrons held in the core, so their levels are left out of the gap. Our DFT code has no PAW file of Eu, Gd or Yb with 4f in the core, so VASP calculated these cells. The undoped ones are our DFT code's.", "check_against_measurements": "This method missed its check: for six elements, differences between mean shifts were 0.32 V off, where 0.25 was allowed and predicting no change gives 0.44. That supports a large change's direction, and not its size. The other quantities are unchecked. No measured shift was compared for B. Measured with Gd alone, in other stacks: about −0.35 V from a cap of unknown dose, though +0.11 V without the gate's silicon overlayer (Caraveo-Frescas et al., Applied Physics Letters, 2012).", "limits": "There is no silicon channel, gate metal or fixed charge, and the layer was put at the interface by hand. The potentials have no explicit long-range electrostatics. PET-MAD's energies favour large dipoles more than r²SCAN's do, so it probably exaggerates differences between layers. The slab's free faces can set its gap. The melt's height is fixed by an assumed volume for each oxide, which the added thickness mostly repeats.", "note": "This is one small glass. Its step scatters from glass to glass by 0.6 to 1.2 V, depending on the layer, so only the mean of many is a prediction. A state's shares are of its weight inside VASP's PAW spheres, and another division would give other shares.", "zero_of_the_shifts": "The blank only adds HfO₂ to HfO₂, which should shift nothing, yet its vacuum step lies 0.26 ± 0.05 V from that of the stack with no layer, for an unknown cause. So the zero of these shifts is unsure by about that much, and those from the blank were mostly more negative than the measured ones.", "threshold_shift_of_all_cells_V": {"mean": -0.361, "standard_error": 0.087, "cells": 128, "mean_from_the_stack_with_no_layer": -0.096}, "r2SCAN": {"vacuum_step_hafnia_less_silica_eV": -0.112, "slab_gap_eV": 4.042, "highest_filled_state_shares": {"O": 0.9, "Si": 0.0, "Hf": 0.1, "Gd": 0.0, "B": 0.0}, "lowest_empty_state_shares": {"O": 0.12, "Si": 0.0, "Hf": 0.84, "Gd": 0.04, "B": 0.0}, "threshold_shift_V": -0.342, "largest_force_left_eV_per_angstrom": 0.1, "dopants": {"B": {"effective_coordination_number": 2.97, "oxygen_bond_angstrom": 1.369, "share_of_its_oxygens_on_Si": 0.33, "share_of_its_oxygens_on_Hf": 0.67}, "Gd": {"effective_coordination_number": 5.32, "oxygen_bond_angstrom": 2.279, "share_of_its_oxygens_on_Si": 0.5, "share_of_its_oxygens_on_Hf": 0.54}}, "Si_O_Si_bridges": 42, "oxygens_on_one_Si": 12, "O_O_bonds": 0}, "structure_from_the_learned_potentials": {"cell_angstrom": [10.5, 10.5, 29.0], "elements": "O O Si Si Si O O O Si O O Si O O Si O Si O Si Si O O O O O Si O Si O O O O Si O Si Si O O Si O O O O Si O O O O O O Si O O Si O O O O O O Si O Si O Si Si O O O Si Si O O O O O O O Hf O O Hf O Hf O Hf Hf O Hf O Hf Hf O O Hf O O O Hf O O O O O O Hf O O Hf O O Hf O O Hf O Hf O Hf O Hf Hf Hf O Hf O Hf O O O Hf O O O O O O O O O Hf O O Hf O O O Gd Gd Gd Gd B O B O O O Gd O Gd O O O O", "tags": "11100011100110011011101000011110000000100010011110101111001111101011100022111121112122111221121122212221122111211111211112212211121212112211111211111111111111111111", "positions_angstrom": [[5.994, 9.307, 10.706], [10.082, 1.041, 9.991], [0.987, 6.442, 11.005], [5.177, 0.056, 6.77], [10.236, 8.836, 7.156], [8.065, 0.122, 8.469], [0.011, 2.181, 12.378], [3.156, 9.58, 12.892], [6.106, 1.783, 12.323], [1.141, 4.42, 7.549], [4.697, 5.555, 5.589], [9.462, 5.587, 15.123], [4.272, 9.988, 15.259], [2.021, 5.082, 5.184], [1.091, 3.98, 5.983], [1.491, 7.88, 11.602], [3.819, 0.191, 13.903], [6.965, 6.523, 6.732], [9.237, 10.252, 9.522], [4.577, 4.038, 9.101], [1.245, 6.396, 9.394], [5.476, 10.496, 8.333], [8.14, 6.713, 9.17], [4.266, 1.364, 6.371], [8.49, 2.088, 6.74], [3.159, 6.142, 5.715], [2.283, 10.496, 5.399], [5.353, 0.089, 9.947], [1.623, 5.256, 11.852], [1.935, 1.908, 10.484], [7.565, 7.392, 11.598], [9.384, 10.019, 6.36], [2.674, 8.983, 5.913], [4.204, 9.258, 6.49], [2.622, 1.268, 6.383], [8.585, 3.684, 6.396], [8.774, 4.814, 7.577], [2.877, 6.382, 7.302], [2.97, 1.407, 9.33], [6.706, 0.15, 6.163], [2.934, 7.616, 5.031], [1.292, 8.655, 6.744], [0.756, 10.344, 12.042], [8.154, 0.487, 6.891], [1.854, 2.555, 5.804], [8.604, 9.716, 10.92], [3.138, 4.707, 9.235], [3.728, 0.18, 10.09], [5.216, 4.351, 10.508], [9.471, 7.399, 6.963], [6.061, 4.763, 11.798], [7.084, 4.106, 5.805], [7.592, 4.904, 11.178], [0.629, 1.283, 11.204], [6.048, 1.371, 10.739], [7.355, 9.332, 13.176], [10.009, 3.853, 5.55], [5.543, 4.683, 7.953], [1.03, 8.707, 14.106], [9.869, 6.299, 11.155], [8.326, 6.273, 10.722], [5.63, 5.968, 12.719], [1.646, 9.083, 12.648], [2.164, 1.002, 7.943], [7.307, 8.974, 11.619], [2.068, 5.464, 8.365], [8.679, 7.0, 15.097], [4.148, 2.471, 8.942], [5.917, 3.382, 12.704], [8.352, 6.4, 7.595], [6.032, 5.204, 6.479], [10.206, 9.215, 8.736], [9.344, 3.292, 22.324], [1.838, 10.153, 21.706], [2.41, 2.017, 19.983], [5.595, 5.69, 18.423], [6.397, 8.34, 16.186], [8.144, 6.893, 18.356], [3.281, 8.553, 22.154], [3.414, 5.439, 17.081], [7.551, 4.735, 20.242], [6.71, 7.002, 19.709], [9.922, 8.637, 23.969], [5.917, 3.678, 21.08], [1.869, 1.558, 23.63], [3.05, 1.517, 21.968], [10.076, 1.476, 16.966], [4.968, 5.681, 21.068], [4.787, 9.236, 17.047], [4.098, 3.335, 22.12], [8.655, 1.374, 22.12], [0.787, 6.621, 19.987], [4.74, 1.221, 20.422], [6.779, 4.709, 22.865], [5.987, 10.267, 21.099], [3.226, 7.947, 17.292], [9.735, 6.987, 22.083], [7.181, 7.7, 23.896], [5.906, 6.573, 22.944], [2.519, 7.993, 19.804], [9.849, 10.128, 21.829], [1.473, 3.509, 21.831], [1.95, 8.605, 23.784], [8.843, 2.643, 18.172], [5.017, 0.9, 13.092], [0.595, 6.879, 23.544], [1.692, 6.769, 21.846], [1.688, 3.252, 15.12], [3.779, 6.605, 18.756], [2.502, 5.324, 19.96], [1.861, 4.984, 23.854], [3.897, 1.607, 18.614], [7.622, 0.828, 20.064], [5.235, 8.183, 18.958], [9.414, 10.187, 19.697], [7.766, 8.864, 20.286], [8.688, 5.197, 22.085], [8.858, 4.627, 16.27], [0.701, 3.043, 19.97], [2.768, 1.419, 14.135], [1.648, 9.07, 18.139], [2.992, 5.13, 22.145], [0.481, 3.341, 23.525], [5.704, 3.052, 18.974], [8.351, 8.496, 22.49], [9.864, 1.376, 23.812], [5.229, 4.242, 17.049], [10.175, 4.915, 20.354], [10.004, 1.613, 20.474], [7.348, 10.29, 22.488], [1.657, 4.612, 16.759], [9.885, 5.167, 23.865], [3.127, 10.393, 18.004], [5.365, 8.345, 21.707], [7.439, 6.826, 21.593], [8.531, 0.061, 17.701], [3.91, 6.72, 23.206], [4.276, 10.477, 22.392], [6.832, 2.231, 21.996], [0.751, 3.189, 17.908], [7.096, 1.658, 18.224], [5.572, 0.385, 17.93], [10.459, 8.399, 19.338], [0.656, 10.226, 23.418], [0.454, 0.235, 18.41], [1.311, 1.069, 15.981], [3.602, 2.969, 17.188], [6.548, 7.046, 14.34], [8.948, 4.853, 18.406], [7.527, 3.334, 14.732], [8.509, 8.449, 16.816], [1.959, 1.881, 15.14], [6.098, 5.105, 15.441], [0.309, 8.958, 15.251], [6.495, 2.673, 16.525], [9.109, 4.742, 13.761], [0.599, 5.564, 15.209], [0.666, 4.076, 13.279], [0.649, 5.911, 18.059], [9.152, 0.397, 13.474], [7.538, 1.664, 13.035], [0.586, 8.469, 16.496], [9.148, 1.83, 15.223], [9.639, 9.663, 15.189]]}, "structure_after_r2SCAN": {"cell_angstrom": [10.5, 10.5, 29.0], "elements": "O O Si Si Si O O O Si O O Si O O Si O Si O Si Si O O O O O Si O Si O O O O Si O Si Si O O Si O O O O Si O O O O O O Si O O Si O O O O O O Si O Si O Si Si O O O Si Si O O O O O O O Hf O O Hf O Hf O Hf Hf O Hf O Hf Hf O O Hf O O O Hf O O O O O O Hf O O Hf O O Hf O O Hf O Hf O Hf O Hf Hf Hf O Hf O Hf O O O Hf O O O O O O O O O Hf O O Hf O O O Gd Gd Gd Gd B O B O O O Gd O Gd O O O O", "tags": "11100011100110011011101000011110000000100010011110101111001111101011100022111121112122111221121122212221122111211111211112212211121212112211111211111111111111111111", "positions_angstrom": [[6.031, 9.331, 10.707], [10.076, 1.121, 9.856], [0.985, 6.434, 10.958], [5.177, 0.056, 6.77], [10.236, 8.836, 7.156], [8.065, 0.122, 8.469], [0.012, 2.163, 12.278], [3.142, 9.512, 12.852], [6.16, 1.753, 12.248], [1.141, 4.42, 7.549], [4.697, 5.555, 5.589], [9.532, 5.628, 14.995], [4.37, 9.896, 15.137], [2.021, 5.082, 5.184], [1.091, 3.98, 5.983], [1.457, 7.876, 11.542], [3.889, 0.121, 13.805], [6.965, 6.523, 6.732], [9.255, 10.28, 9.501], [4.572, 4.035, 9.081], [1.22, 6.408, 9.347], [5.476, 10.496, 8.333], [8.132, 6.729, 9.161], [4.266, 1.364, 6.371], [8.49, 2.088, 6.74], [3.159, 6.142, 5.715], [2.283, 10.496, 5.399], [5.368, 0.102, 9.94], [1.68, 5.27, 11.78], [1.946, 2.033, 10.394], [7.603, 7.404, 11.589], [9.384, 10.019, 6.36], [2.674, 8.983, 5.913], [4.204, 9.258, 6.49], [2.622, 1.268, 6.383], [8.585, 3.684, 6.396], [8.774, 4.814, 7.577], [2.877, 6.382, 7.302], [2.991, 1.44, 9.304], [6.706, 0.15, 6.163], [2.934, 7.616, 5.031], [1.292, 8.655, 6.744], [0.877, 10.382, 11.739], [8.154, 0.487, 6.891], [1.854, 2.555, 5.804], [8.647, 9.749, 10.913], [3.144, 4.722, 9.235], [3.741, 0.227, 10.098], [5.211, 4.278, 10.49], [9.471, 7.399, 6.963], [6.053, 4.726, 11.757], [7.084, 4.106, 5.805], [7.576, 4.896, 11.125], [0.641, 1.353, 11.055], [6.09, 1.404, 10.651], [7.425, 9.332, 13.169], [10.009, 3.853, 5.55], [5.543, 4.683, 7.953], [0.725, 8.993, 13.856], [9.874, 6.249, 11.112], [8.328, 6.263, 10.707], [5.617, 5.948, 12.643], [1.625, 9.139, 12.496], [2.164, 1.002, 7.943], [7.351, 8.991, 11.611], [2.068, 5.464, 8.365], [8.815, 7.082, 14.971], [4.156, 2.481, 8.859], [5.946, 3.34, 12.665], [8.352, 6.4, 7.595], [6.032, 5.204, 6.479], [10.206, 9.215, 8.736], [9.399, 3.189, 22.156], [1.893, 10.05, 21.538], [2.447, 1.905, 19.83], [5.627, 5.608, 18.304], [6.452, 8.273, 16.139], [8.172, 6.744, 18.293], [3.335, 8.45, 21.986], [3.472, 5.364, 16.967], [7.614, 4.573, 20.118], [6.714, 6.892, 19.596], [9.977, 8.534, 23.801], [5.98, 3.566, 20.971], [1.923, 1.455, 23.462], [3.104, 1.414, 21.8], [10.062, 1.28, 16.744], [5.046, 5.592, 20.911], [4.822, 9.165, 16.95], [4.152, 3.232, 21.952], [8.71, 1.271, 21.952], [0.822, 6.54, 19.842], [4.777, 1.106, 20.266], [6.834, 4.606, 22.697], [6.037, 10.168, 20.956], [3.283, 7.865, 17.168], [9.79, 6.884, 21.915], [7.236, 7.597, 23.727], [5.961, 6.47, 22.776], [2.56, 7.908, 19.659], [9.904, 10.025, 21.661], [1.528, 3.406, 21.663], [2.004, 8.502, 23.616], [8.851, 2.501, 17.876], [5.084, 0.793, 12.949], [0.65, 6.776, 23.376], [1.747, 6.666, 21.677], [1.825, 3.233, 14.99], [3.813, 6.52, 18.62], [2.57, 5.241, 19.818], [1.916, 4.881, 23.685], [3.935, 1.523, 18.482], [7.665, 0.751, 19.936], [5.279, 8.104, 18.82], [9.454, 10.103, 19.549], [7.802, 8.775, 20.12], [8.743, 5.094, 21.917], [8.853, 4.695, 16.116], [0.763, 2.944, 19.825], [2.886, 1.38, 14.033], [1.704, 8.98, 17.998], [3.047, 5.026, 21.977], [0.535, 3.238, 23.357], [5.716, 2.961, 18.848], [8.406, 8.393, 22.322], [9.919, 1.273, 23.644], [5.254, 4.169, 16.947], [10.253, 4.827, 20.222], [10.036, 1.53, 20.28], [7.403, 10.187, 22.32], [1.733, 4.517, 16.647], [9.94, 5.064, 23.697], [3.16, 10.309, 17.865], [5.42, 8.242, 21.539], [7.501, 6.721, 21.437], [8.492, -0.031, 17.624], [3.965, 6.617, 23.038], [4.331, 10.374, 22.224], [6.881, 2.115, 21.858], [0.744, 3.17, 17.795], [7.114, 1.572, 18.11], [5.589, 0.335, 17.767], [10.486, 8.308, 19.158], [0.711, 10.123, 23.25], [0.471, 0.117, 18.229], [1.359, 1.05, 15.823], [3.608, 2.906, 17.081], [6.602, 7.016, 14.272], [9.013, 4.702, 18.273], [7.57, 3.344, 14.618], [8.54, 8.341, 16.829], [2.055, 1.858, 15.018], [6.11, 5.081, 15.365], [0.326, 9.1, 15.187], [6.518, 2.621, 16.408], [9.138, 4.828, 13.619], [0.658, 5.506, 15.117], [0.704, 4.048, 13.192], [0.761, 5.868, 17.926], [9.261, 0.36, 13.408], [7.599, 1.614, 12.924], [0.787, 8.441, 16.261], [9.283, 1.937, 15.016], [9.712, 9.898, 15.396]]}, "run_times": ["melt and quench of 2 cells with the learned potential PET-MAD, 64 runs (164 atoms): 2,567 to 9,556 s each on 4 vCPUs (AMD EPYC, Intel Xeon).", "r²SCAN relaxation in VASP, 128 runs (164 atoms): 756 to 5,720 s each on 16 vCPUs (AMD EPYC, Intel Xeon).", "HSE06 single point in VASP, 4 runs (164 atoms): 1,456 to 2,248 s each on 16 vCPUs (AMD EPYC, Intel Xeon)."]}